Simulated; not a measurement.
{"formula": "CsAuSiH6", "space_group": "P1", "property": "Mössbauer parameters", "of": {"nucleus": "197Au"}, "method": {"name": "r²SCAN", "program": "dft", "known_error": "Those of linear gold(I) were 11 to 38% too small, and those of square-planar gold(III) up to 1.9 mm/s off, most of all where the measured one is near zero."}, "notes": ["Spin–orbit coupling is left out, which can move the gradients at and beside Au. In our tests it moved some heavy elements' by next to nothing, and Bi's in Bi₂Se₃ by over half.", "The line was fitted to shifts from −1.47 to +2.45 mm/s, so one outside that range may be further off.", "The remaining notes are on the crystal's structure and ground state.", "The gap in r²SCAN is typically 20 to 30% too narrow, by our tests.", "With spin–orbit coupling a gap in r²SCAN is usually too narrow, so it needn't be nearer the real one than the gap without."], "structure": {"cell": {"a": 4.723, "b": 5.08, "c": 6.897, "alpha": 100.78, "beta": 108.44, "gamma": 89.2}, "sites": [["Cs", "1a", 0, 0, 0], ["Au", "1a", 0.6486, 0.6782, 0.2813], ["Si", "1a", 0.2393, 0.4104, 0.6235], ["H", "1a", 0.1376, 0.3662, 0.3942], ["H", "1a", 0.4151, 0.6693, 0.7084], ["H", "1a", 0.4267, 0.1883, 0.6943], ["H", "1a", 0.4655, 0.4562, 0.0735], ["H", "1a", 0.8305, 0.9056, 0.4839], ["H", "1a", 0.9806, 0.4213, 0.7025]], "relaxed_in": "r²SCAN", "starting_structure": "a calculated one from the Alexandria database"}, "values": {"sites": {"Au": {"isomer_shift_mm_per_s": null, "quadrupole_splitting_mm_per_s": -10.64, "Vzz_1e21_V_per_m2": -100, "asymmetry": 0.03, "Vzz_axis": "towards a neighbouring H"}}}, "ground_state": {"method": "r²SCAN", "program": "dft", "energy_above_hull_meV_per_atom": 44, "magnetic_order": "none"}, "notes_on_the_results": {"notes": ["The parameters are for atoms at rest. Velocities are for the γ ray of 77.3 keV. The splitting has the sign of eQVzz, for the ground level's tabulated quadrupole moment Q of +547 mb (Stone, IAEA, INDC(NDS)-0833, 2021).", "At Au the isomer shift comes out as +5.54 mm/s.", "By Löwdin's projections in the DFT code, Au's d orbitals hold 9.68 electrons, and dxy + dx²−y² − (dxz + dyz)/2 − dz² is +0.22, with z along the axis of Vzz. These counts move charge from anions to cations, so they compare only between sites with like neighbours, and to about 0.03 electron. A positive imbalance makes Vzz more positive, but uneven p orbitals, which aren't counted, often outweigh it.", "The isomer shift is against a source in Pt, from the density at the nucleus by a straight line that is fitted to the measured shifts of 12 sites. It misses those by nearly a fifth of their range, so the shift isn't given as a value."]}, "run_times": {"this_property": ["r²SCAN single point with electric field gradients (9 atoms, 280 k-points): 31 s on 4 vCPUs (Intel Xeon).", "r²SCAN single point (9 atoms, 280 k-points): 12 s on 16 vCPUs (Intel Xeon).", "Together these used 5.3 vCPU-minutes."]}}